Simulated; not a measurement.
{"formula": "SrYCr2O8", "space_group": "F222", "property": "refractive index and optical absorption", "method": {"name": "r²SCAN+U by independent particles, moved to HSE06's gap, without excitons, local fields, phonons or spin–orbit coupling", "program": "dft", "known_error": "We have no test on magnets, and in our tests on 54 other crystals with direct gaps over 1.2 eV, it missed the refractive index measured below the gap by 3% on average."}, "notes": ["HSE06 can hold up moments and open a false gap in a compound that is really a metal, as many with one d electron or a mixed valence are.", "The onsets share the error of HSE06's gap. In our tests on 44 magnetic insulators of 3d metals, HSE06 missed the measured gap, mostly an edge of absorption, by 0.7 eV on average, and was usually too wide.", "Coordinates of k are in the reciprocal axes of the conventional cell.", "The remaining notes are on the crystal's structure and ground state.", "r²SCAN+U can choose the wrong magnetic order, or give one to a crystal that really has none.", "With a U, an order of the d orbitals can distort a crystal far more than it really does."], "caution": "Some of these results are doubtful; see the notes after them.", "structure": {"cell": {"a": 6.352, "b": 10.223, "c": 10.354}, "sites": [["Sr", "4a", 0, 0, 0], ["Y", "4c", 0.25, 0.25, 0.25], ["Cr", "4b", 0, 0, 0.5], ["Cr", "4d", 0.25, 0.25, 0.75], ["O", "16k", 0.0855, 0.1632, 0.8364], ["O", "16k", 0.158, 0.0928, 0.404]], "relaxed_in": "r²SCAN+U (U = 1 eV on Cr)", "starting_structure": "a calculated one from the Alexandria database"}, "values": {"refractive_index_at_long_wavelengths": 2.2, "electronic_permittivity": 4.84, "refractive_index_at_589_nm": 1.39, "refractive_index_at_589_nm_by_polarisation": {"along a": 1.94, "along b": 0.92, "along c": 1.09}, "birefringence_at_long_wavelengths": 0.064, "birefringence_at_589_nm": 1.023, "abbe_number": null, "onset_of_direct_absorption_at_1_per_μm_eV": 1.73, "onset_above_band_gap_eV": 0.25, "onset_of_direct_absorption_at_10_per_μm_eV": 1.77, "direct_absorption_at_589_nm_per_μm": 2.7, "efficiency_of_an_ideal_solar_cell_0.5_μm_thick_by_direct_absorption_percent": 16.5}, "ground_state": {"method": "r²SCAN+U", "program": "dft", "energy_above_hull_meV_per_atom": 54, "magnetic_order": "ferromagnetic", "kind_of_order_is_decided_in_this_method": false}, "notes_on_the_results": {"notes": ["Every transition is moved up by 1.39 eV, which makes the least direct gap 1.73 eV, as in HSE06. The band gap in HSE06 is 1.48 eV, and without phonons nothing is absorbed between the two.", "The transition across r²SCAN+U's least direct gap, at a point near k = (0, 0, 0.67), is weak: its Kane energy 2|p|²/m is 0.05 eV, as a mean over polarisations (0.00 along a, 0.00 along b and 0.14 along c). No transition at that point up to 3.0 eV higher has a mean Kane energy of 1 eV. But absorption is strong just above that gap, so the transition across the least direct gap doesn't describe the edge.", "The polarisations' onsets lie close together: their spread, from where one reaches 1 per μm to where all do, is 0.02 eV.", "Up to 9 eV, the mean ε₂, smoothed by 0.1 eV, has 6 peaks, of which the lowest in energy and the most prominent are 6.8 at 1.9 eV, 3.8 at 5.4 eV, 4.8 at 6.5 eV and 4.8 at 7.5 eV.", "Light of 589 nm lies above the direct gap, so the index there is the real part of a complex one, which we haven't tested and which can change fast with the wavelength. The mean index doesn't rise from 656 nm to 486, where it is 2.08 and 1.92, so it has no Abbe number.", "Sunlight (AM1.5G) offers 29.5 mA/cm² above the band gap of 1.48 eV, of which a film 500 nm thick on a mirror, with no reflection at its front, absorbs 15.4 by direct transitions. With only the radiative loss of a perfect absorber with that gap, a film's efficiency would be 16.5%. That is as uncertain as the absorption near the edge.", "The shift exceeds the gap that it corrects, so the strength of the absorption near the edge is uncertain. Where that absorption is strong, the index is uncertain too, even at long wavelengths. In a magnet one shift for all transitions is crude, and those within an ion's own shell, which colour many such crystals, are missing.", "The remaining notes are on the crystal's structure and ground state.", "The crystal's structure is within 0.1 Å of space group I-4m2.", "The crystal's relaxation began in space group I-4m2 with 12 atoms in the primitive cell, and didn't keep that symmetry.", "The magnetic order is undecided, since the lowest states are too close to rank with confidence.", "In our tests on oxides of tetravalent or pentavalent Cr, so narrow a gap in r²SCAN with a U was typically a quarter of HSE06's. So it may be several times too narrow, though the only one that we could set against measurement was too wide."]}, "run_times": {"this_property": ["HSE06 single point with band energies (12 atoms, 45 k-points, bands at 6 k-points, spin-polarised): 40 s on 16 vCPUs (AMD EPYC).", "r²SCAN+U single point with independent-particle optics (12 atoms, 6×6×6 k-mesh, 106 bands, k·p interpolation between the k-points, spin-polarised): 2.9 min on 4 vCPUs (AMD EPYC).", "r²SCAN+U single point with independent-particle optics (12 atoms, 6×6×6 k-mesh, 1 k-point for the optics, 35 empty bands, spin-polarised): 1.9 min on 4 vCPUs (AMD EPYC).", "Together these used 30 vCPU-minutes."]}}